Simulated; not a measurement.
{"formula": "Y4NiCr3O12", "space_group": "P-1", "property": "refractive index and optical absorption", "method": {"name": "r²SCAN+U by independent particles, moved to HSE06's gap, without excitons, local fields, phonons or spin–orbit coupling", "program": "dft", "known_error": "We have no test on magnets, and in our tests on 54 other crystals with direct gaps over 1.2 eV, it missed the refractive index measured below the gap by 3% on average."}, "notes": ["HSE06 can hold up moments and open a false gap in a compound that is really a metal, as many with one d electron or a mixed valence are.", "The onsets share the error of HSE06's gap. In our tests on 44 magnetic insulators of 3d metals, HSE06 missed the measured gap, mostly an edge of absorption, by 0.7 eV on average, and was usually too wide.", "Coordinates of k are in the reciprocal axes of the conventional cell.", "The remaining notes are on the crystal's structure and ground state.", "In our tests on oxides, the gap in r²SCAN with a U missed measured ones by 0.5 eV on average, and was about as often too wide as too narrow.", "r²SCAN+U can choose the wrong magnetic order, or give one to a crystal that really has none."], "caution": "Some of these results are doubtful; see the notes after them.", "structure": {"cell": {"a": 5.229, "b": 5.537, "c": 7.559, "alpha": 90.14, "beta": 90.08, "gamma": 90.07}, "sites": [["Y", "2i", 0.0172, 0.4274, 0.2495], ["Y", "2i", 0.4836, 0.9336, 0.2505], ["Ni", "1a", 0, 0, 0], ["Cr", "1b", 0, 0, 0.5], ["Cr", "1e", 0.5, 0.5, 0], ["Cr", "1h", 0.5, 0.5, 0.5], ["O", "2i", 0.1075, 0.9632, 0.7473], ["O", "2i", 0.1931, 0.6969, 0.4441], ["O", "2i", 0.203, 0.6828, 0.051], ["O", "2i", 0.3079, 0.1982, 0.4455], ["O", "2i", 0.3217, 0.208, 0.0539], ["O", "2i", 0.3934, 0.4626, 0.7511]], "relaxed_in": "r²SCAN+U (U = 2.4 eV on Ni and 1 eV on Cr)", "starting_structure": "a guess, made by putting other elements into another crystal's structure, and relaxing or resizing it with learned potentials"}, "values": {"refractive_index_at_long_wavelengths": 2.24, "electronic_permittivity": 5.01, "refractive_index_at_589_nm": 2.17, "refractive_index_at_589_nm_by_polarisation": {"at 36° from c": 2.0, "at 49° from a": 2.11, "at 32° from b": 2.39}, "birefringence_at_long_wavelengths": 0.189, "birefringence_at_589_nm": 0.384, "abbe_number": null, "onset_of_direct_absorption_at_1_per_μm_eV": 1.59, "onset_above_band_gap_eV": 0.02, "onset_of_direct_absorption_at_10_per_μm_eV": 4.79, "direct_absorption_at_589_nm_per_μm": 3.4, "efficiency_of_an_ideal_solar_cell_0.5_μm_thick_by_direct_absorption_percent": 29.5}, "ground_state": {"method": "r²SCAN+U", "program": "dft", "energy_above_hull_meV_per_atom": 4, "magnetic_order": "ferrimagnetic"}, "notes_on_the_results": {"notes": ["Every transition is moved up by 1.36 eV, which makes the least direct gap 1.59 eV, as in HSE06. That is also its band gap, to within 0.02 eV.", "The transition across r²SCAN+U's least direct gap, at the zone-boundary point k = (0.5, 0, 0), is weak: its Kane energy 2|p|²/m is 0.04 eV, as a mean over polarisations. No transition at that point up to 3.0 eV higher has a mean Kane energy of 1 eV.", "Some polarisation reaches 1 per μm at 1.59 eV, and at 1.72 eV all of them do, a spread of 0.13 eV. The first polarisation lies at 23° from b and the last at 17° from c, 83° apart.", "Up to 9 eV, the mean ε₂, smoothed, has peaks of 1.5 at 1.9 eV, 1.1 at 2.5 eV and 0.62 at 3.6 eV.", "Light of 589 nm lies above the direct gap, so the index there is the real part of a complex one, which we haven't tested and which can change fast with the wavelength. The mean index doesn't rise from 656 nm to 486, where it is 2.31 and 2.17, so it has no Abbe number.", "Sunlight (AM1.5G) offers 26.4 mA/cm² above the band gap of 1.57 eV, of which a film 500 nm thick on a mirror, with no reflection at its front, absorbs 25.2. With only the radiative loss of a perfect absorber with that gap, a film's efficiency would be 29.5%. That is as uncertain as the absorption near the edge.", "The shift exceeds the gap that it corrects, so the strength of the absorption near the edge is uncertain. Where that absorption is strong, the index is uncertain too, even at long wavelengths. In a magnet one shift for all transitions is crude, and those within an ion's own shell, which colour many such crystals, are missing."]}, "run_times": {"this_property": ["HSE06 single point with band energies (20 atoms, 32 k-points, bands at 4 k-points, spin-polarised): 1.8 min on 16 vCPUs (AMD EPYC).", "r²SCAN+U single point with independent-particle optics, 2 runs (20 atoms, 196 k-points, spin-polarised): 1.9 min (1 k-point for the optics, 63 empty bands) and 15 min (92 empty bands) on 16 vCPUs (AMD EPYC).", "Together these used 5.0 vCPU-hours."]}}